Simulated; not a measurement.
{"formula": "La10Sn4O3", "space_group": "I4/mmm", "property": "a calculation that gave no result", "of": {"calculation": "the Boltzmann equation for a metal", "settings": {"spin-orbit": true, "functional": "PBEsol"}}, "method": {"name": "An attempt at harmonic phonons and their coupling to the electrons by linear response in PBEsol, with spin–orbit coupling, and then at the Boltzmann equation", "program": "dft"}, "structure": {"cell": {"a": 5.006, "c": 37.282}, "sites": [["La", "4c", 0, 0.5, 0], ["La", "4e", 0, 0, 0.0682], ["La", "4e", 0, 0, 0.2125], ["La", "8g", 0, 0.5, 0.1358], ["Sn", "4e", 0, 0, 0.301], ["Sn", "4e", 0, 0, 0.4317], ["O", "2a", 0, 0, 0], ["O", "4e", 0, 0, 0.1389]], "relaxed_in": "r²SCAN", "starting_structure": "a calculated one from the Alexandria database"}, "ground_state": {"method": "r²SCAN", "program": "dft", "energy_above_hull_meV_per_atom": 23, "magnetic_order": "none"}, "notes_on_the_results": {"notes": ["It was stopped before it finished."]}, "run_times": {"this_calculation": ["PBEsol single point, 2 runs (17 atoms): 18 s (200 k-points) and 34 s (25 k-points) on 4 vCPUs (AMD EPYC).", "PBEsol relaxation (17 atoms, 81 k-points, 6 steps): 44 s on 4 vCPUs (Intel Xeon 6975P-C).", "PBEsol+SOC DFPT electron–phonon coupling with its ground state, Boltzmann resistivity and Eliashberg equations, unfinished (17 atoms, 72 k-points, 9-point q-mesh): 20 h on 60 vCPUs (Intel Xeon).", "Together these used 1200 vCPU-hours."]}}